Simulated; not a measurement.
{"series": "CH2CCHC(CH2)O* → CH2C(O)CHCCH* + H*, on the clean faces of conductors", "what_changes": "the face", "about": "These values are gathered from the members' own records, and the series may have further members that aren't given here. A pair of members is compared in the methods that have both. The methods disagree on it if two put it in opposite orders, each by more than any stated margin, and it's otherwise too close to tell if one is within that margin. Signs are counted likewise. A percentage is null where the mean size is within the margin. Agreement between methods doesn't show that they're right.", "quantities": [{"quantity": "the reaction's energy, in eV", "methods_and_checks": ["Plane-wave PAW DFT. rev-vdW-DF2 made the structures and vibrations, from starts that learned potentials proposed, and r²SCAN+rVV10, optB88-vdW and RPBE are single points on those structures. optB88-vdW is close kin to rev-vdW-DF2, so their agreement shows little, and RPBE has no dispersion, so it binds large fragments too weakly. A star marks what is adsorbed. Each fragment is alone in its cell on a clean face, where a film that grows is crowded and rough. Energies are electronic, with no zero-point energy unless they say so. Against 9 binding energies of H, O and small molecules on Ru, Rh and Ir, derived from measurements, the mean absolute error was 0.33 eV (29% of the mean size) in rev-vdW-DF2, 0.49 (43%) in r²SCAN+rVV10, 0.33 (29%) in optB88-vdW and 0.29 (25%) in RPBE. In rev-vdW-DF2, all of them were too strong. RPBE's error is mostly that of NH₃ and two alkanes, which it binds too weakly or not at all. In rev-vdW-DF2, 7 differences between them of over 0.2 eV (0.61 on average) were 25% off, and 100% had the right sign. So rev-vdW-DF2 missed our pass mark (0.2 eV and 25%, with differences under 50% off and 85% right in sign). Trends between faces are barely tested. No measured case had a halogen, a precursor or a large ligand, or was on Mo or a compound."], "members": [{"member": "Mo(110)", "rev-vdW-DF2": -0.79, "r²SCAN+rVV10": -0.87, "optB88-vdW": -0.75, "RPBE": -0.78}, {"member": "NiAl(100)", "rev-vdW-DF2": -0.32, "r²SCAN+rVV10": -0.31, "optB88-vdW": -0.38, "RPBE": -0.24}, {"member": "RuAl(110)", "rev-vdW-DF2": -0.38, "r²SCAN+rVV10": -0.51, "optB88-vdW": -0.28, "RPBE": -0.3}, {"member": "ScSi(010)", "rev-vdW-DF2": -0.01, "r²SCAN+rVV10": 0.04, "optB88-vdW": 0.06, "RPBE": 0.23}], "agreement": {"margin": 0.05, "all methods but RPBE": {"on_each_member's_sign": {"agree": 3, "disagree": 0, "too_close_to_tell": 1}, "on_each_pair's_order": {"agree": 5, "disagree": 1}}, "all methods": {"on_each_member's_sign": {"agree": 3, "disagree": 0, "too_close_to_tell": 1}, "on_each_pair's_order": {"agree": 5, "disagree": 1}}, "r²SCAN+rVV10 against rev-vdW-DF2": {"on_each_member's_sign": {"agree": 3, "disagree": 0, "too_close_to_tell": 1}, "on_each_pair's_order": {"agree": 6, "disagree": 0}, "mean_difference": -0.0375, "mean_absolute_difference_as_percent_of_the_mean_size": 18.0, "mean_absolute_difference_in_changes_between_members_as_percent_of_their_mean_size": 26.3}, "optB88-vdW against rev-vdW-DF2": {"on_each_member's_sign": {"agree": 3, "disagree": 0, "too_close_to_tell": 1}, "on_each_pair's_order": {"agree": 5, "disagree": 1}, "mean_difference": 0.0375, "mean_absolute_difference_as_percent_of_the_mean_size": 18.0, "mean_absolute_difference_in_changes_between_members_as_percent_of_their_mean_size": 21.2}, "RPBE against rev-vdW-DF2": {"on_each_member's_sign": {"agree": 3, "disagree": 0, "too_close_to_tell": 1}, "on_each_pair's_order": {"agree": 6, "disagree": 0}, "mean_difference": 0.103, "mean_absolute_difference_as_percent_of_the_mean_size": 27.3, "mean_absolute_difference_in_changes_between_members_as_percent_of_their_mean_size": 28.8}}}, {"quantity": "the barrier, as the rise from the reactants to the highest of them, the top and the products, in eV", "methods_and_checks": ["Plane-wave PAW DFT. rev-vdW-DF2 made the structures and vibrations, from starts that learned potentials proposed, and r²SCAN+rVV10, optB88-vdW and RPBE are single points on those structures. optB88-vdW is close kin to rev-vdW-DF2, so their agreement shows little, and RPBE has no dispersion, so it binds large fragments too weakly. A star marks what is adsorbed. Each fragment is alone in its cell on a clean face, where a film that grows is crowded and rough. Energies are electronic, with no zero-point energy unless they say so. Against 15 barriers of small molecules on Ru, Rh, Ir and NiAl, derived from measurements (three are those of functionals that match molecular beams, one of them RPBE), the mean absolute error was 0.41 eV (46% of the mean size) in rev-vdW-DF2, 0.50 (55%) in r²SCAN+rVV10, 0.35 (39%) in optB88-vdW and 0.16 (18%) in RPBE. On average rev-vdW-DF2 put the 7 from the gas 0.56 eV (77%) too low, the 5 splittings on the surface 0.29 eV (31%) too low and the 3 recombinations 0.28 eV (22%) too high. In rev-vdW-DF2, 29 differences between them of over 0.2 eV (0.87 on average) were 58% off, and 86% had the right sign. So rev-vdW-DF2 missed our pass mark (0.2 eV and 25%, with differences under 50% off and 85% right in sign). RPBE met it. Trends between faces are barely tested. No measured case had a halogen, a precursor or a large ligand, or was on Mo or a silicide."], "members": [{"member": "Mo(110)", "rev-vdW-DF2": 0.4, "r²SCAN+rVV10": 0.39, "optB88-vdW": 0.46, "RPBE": 0.47}, {"member": "NiAl(100)", "rev-vdW-DF2": 0.63, "r²SCAN+rVV10": 0.7, "optB88-vdW": 0.61, "RPBE": 0.72}, {"member": "RuAl(110)", "rev-vdW-DF2": 0.19, "r²SCAN+rVV10": 0.19, "optB88-vdW": 0.27, "RPBE": 0.26}, {"member": "ScSi(010)", "rev-vdW-DF2": 1.08, "r²SCAN+rVV10": 1.2, "optB88-vdW": 1.2, "RPBE": 1.35}], "agreement": {"margin": 0.05, "all methods but RPBE": {"on_each_member's_sign": {"agree": 4, "disagree": 0}, "on_each_pair's_order": {"agree": 6, "disagree": 0}}, "all methods": {"on_each_member's_sign": {"agree": 4, "disagree": 0}, "on_each_pair's_order": {"agree": 6, "disagree": 0}}, "r²SCAN+rVV10 against rev-vdW-DF2": {"on_each_member's_sign": {"agree": 4, "disagree": 0}, "on_each_pair's_order": {"agree": 6, "disagree": 0}, "mean_difference": 0.045, "mean_absolute_difference_as_percent_of_the_mean_size": 8.7, "mean_absolute_difference_in_changes_between_members_as_percent_of_their_mean_size": 15.9}, "optB88-vdW against rev-vdW-DF2": {"on_each_member's_sign": {"agree": 4, "disagree": 0}, "on_each_pair's_order": {"agree": 6, "disagree": 0}, "mean_difference": 0.06, "mean_absolute_difference_as_percent_of_the_mean_size": 12.2, "mean_absolute_difference_in_changes_between_members_as_percent_of_their_mean_size": 15.2}, "RPBE against rev-vdW-DF2": {"on_each_member's_sign": {"agree": 4, "disagree": 0}, "on_each_pair's_order": {"agree": 6, "disagree": 0}, "mean_difference": 0.125, "mean_absolute_difference_as_percent_of_the_mean_size": 21.7, "mean_absolute_difference_in_changes_between_members_as_percent_of_their_mean_size": 21.4}}}]}